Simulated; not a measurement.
{"formula": "LaPdSnGe", "space_group": "Cmcm", "property": "electric field gradients and quadrupole couplings", "method": {"name": "r²SCAN", "program": "dft", "known_error": "In our tests on 74 crystals, 83 quadrupole couplings of various elements lay typically 10% from the measured ones, and within 25% four times in five, though small ones can be far off."}, "notes": ["The gradients are for atoms at rest. Vzz is the tensor's principal value of largest size. A coupling is the size of eQVzz/h, for the isotope's tabulated quadrupole moment Q (Stone, IAEA, INDC(NDS)-0833, 2021).", "Spin–orbit coupling is left out, which can move the gradients at and beside Sn. In our tests it moved some heavy elements' by next to nothing, and Bi's in Bi₂Se₃ by over half."], "caution": "Some of these results are doubtful; see the notes after them.", "values": {"sites": {"La": {"Vzz_1e21_V_per_m2": 3.58, "asymmetry": 0.66, "Vzz_axis": "along b (towards a neighbouring Pd)", "isotope": "139La", "quadrupole_coupling_size_MHz": 17.8, "highest_NQR_line_MHz": 3.64}, "Pd": {"Vzz_1e21_V_per_m2": null}, "Sn": {"Vzz_1e21_V_per_m2": 8.02, "asymmetry": 0.2}, "Ge": {"Vzz_1e21_V_per_m2": -9.62, "asymmetry": 0.05, "isotope": "73Ge", "quadrupole_coupling_size_MHz": 45.6, "highest_NQR_line_MHz": 7.6}}}, "structure": {"cell": {"a": 4.501, "b": 18.257, "c": 4.574}, "sites": [["La", "4c", 0, 0.12, 0.25], ["Pd", "4c", 0, 0.3118, 0.25], ["Sn", "4c", 0, 0.4554, 0.25], ["Ge", "4c", 0, 0.7485, 0.25]], "relaxed_in": "r²SCAN", "starting_structure": "a calculated one from the Open Quantum Materials Database"}, "ground_state": {"method": "r²SCAN", "program": "dft", "energy_above_hull_meV_per_atom": 17, "magnetic_order": "none"}, "notes_on_the_results": {"notes": ["In 10²¹ V/m², Vzz comes out as +0.34 (asymmetry 0.63) at Pd. That isn't given as a value, since it changes much with the k-points.", "At Sn and Ge, a coarser mesh of k-points may change the gradient by up to a quarter, or by 0.04 × 10²¹ V/m² where it is small."]}, "run_times": {"this_property": ["r²SCAN single point with electric field gradients, 2 runs (8 atoms): 14 s (1,050 k-points) and 26 s (2,160 k-points) on 16 vCPUs (AMD EPYC)."]}}